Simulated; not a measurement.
{"formula": "Na6CdBr6Cl2", "space_group": "Fm-3m", "property": "band gap under pressure", "method": {"name": "r²SCAN+rVV10, from cells of slightly less and more volume with the shape and atoms relaxed, at 0 K", "program": "dft", "known_error": "In our tests of r²SCAN on nine mostly stiff crystals without moments, the gap's dE/d ln V was on average 1.0 eV from the measured one and its dE/dP 7 meV per GPa, though a soft crystal's error per GPa can be many times that."}, "notes": ["The remaining notes are on the crystal's structure and ground state.", "The gap of a halide in r²SCAN+rVV10 is typically 25 to 35% too narrow, by our tests."], "caution": "Some of these results are doubtful; see the notes after them.", "values": {"gap_slope_with_pressure_meV_per_GPa": -16.0, "gap_slope_with_log_volume_eV": 0.35, "least_direct_gap_slope_with_log_volume_eV": 0.35, "hydrostatic_bulk_modulus_GPa": 22.1}, "structure": {"cell": {"a": 11.565}, "sites": [["Na", "24d", 0, 0.25, 0.25], ["Cd", "4a", 0, 0, 0], ["Br", "24e", 0.2414, 0, 0], ["Cl", "8c", 0.25, 0.25, 0.25]], "relaxed_in": "r²SCAN+rVV10", "starting_structure": "a calculated one, made by putting other elements into a structure from the Materials Project or the Crystallography Open Database and relaxing it with the learned potential PET-OMat"}, "ground_state": {"method": "r²SCAN+rVV10", "program": "dft", "energy_above_hull_meV_per_atom": 9, "band_gap_eV": 3.93, "magnetic_order": "none"}, "notes_on_the_results": {"notes": ["With 2% less and more volume (steps of 0.02 in ln V), and the shape and atoms relaxed, the pressure changes by +0.46 and −0.42 GPa, which is a bulk modulus of 22.1 GPa.", "The r²SCAN+rVV10 gap changes by −9 meV when squeezed and by +6 meV when stretched, so dE/d ln V is 0.35 eV and dE/dP is −16.0 meV per GPa.", "The gap stays direct, so the least direct gap has nearly the same slope.", "A slope of under 1 eV in the volume is within the method's error, so even its sign is unsure."]}, "run_times": {"this_property": ["r²SCAN+rVV10 relaxation in a fixed cell, 3 runs (15 atoms, 5×5×5 k-mesh): from 10 s to 12 s (both of those: 3 steps) on 16 vCPUs (Intel Xeon), summing to 33 s.", "r²SCAN+rVV10 single point with band energies, 3 runs (15 atoms, 3×3×3 k-mesh, bands at 8 k-points): 14 to 56 s each on 4 vCPUs (Intel Xeon), summing to 85 s.", "Together these used 14 vCPU-minutes."]}}